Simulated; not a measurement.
{"formula": "Sr3Ca3Ru4O14", "space_group": "P1", "property": "band gap", "method": {"name": "HSE06, without phonons or spin–orbit coupling", "program": "dft", "known_error": "In our one test on a magnet of a 4d or 5d metal HSE06's gap was about 2 eV wider than the measured one, and in 44 magnetic insulators of 3d metals it missed by 0.7 eV on average."}, "notes": ["The least direct gap is taken within one spin.", "Coordinates of k are in the reciprocal axes of the conventional cell.", "The remaining notes are on the crystal's structure and ground state.", "Without a U, r²SCAN can turn an insulating oxide or halide with moments into a metal.", "r²SCAN can give a metal moments that are too large, or that the real one lacks, and can choose the wrong order."], "caution": "Some of these results are doubtful; see the notes after them.", "structure": {"cell": {"a": 5.521, "b": 5.526, "c": 10.305, "alpha": 105.54, "beta": 90.38, "gamma": 90.04}, "sites": [["Sr", "1a", 0, 0, 0], ["Sr", "1a", 0.0518, 0.1887, 0.3772], ["Sr", "1a", 0.5481, 0.6759, 0.3743], ["Ca", "1a", 0.4828, 0.4785, 1.0012], ["Ca", "1a", 0.4829, 0.8518, 0.7499], ["Ca", "1a", 0.9825, 0.382, 0.7504], ["Ru", "1a", 0.0195, 0.5829, 0.1765], ["Ru", "1a", 0.0218, 0.7813, 0.5756], ["Ru", "1a", 0.5213, 0.0802, 0.1771], ["Ru", "1a", 0.5229, 0.2814, 0.578], ["O", "1a", 0.0119, 0.7358, 0.3776], ["O", "1a", 0.0395, 0.4454, 0.9762], ["O", "1a", 0.0439, 0.8135, 0.7671], ["O", "1a", 0.2329, 0.0899, 0.6058], ["O", "1a", 0.2433, 0.8497, 0.1605], ["O", "1a", 0.3019, 0.3734, 0.1991], ["O", "1a", 0.3147, 0.5578, 0.5507], ["O", "1a", 0.5166, 0.0371, 0.9777], ["O", "1a", 0.5226, 0.129, 0.3784], ["O", "1a", 0.5401, 0.4414, 0.7757], ["O", "1a", 0.7311, 0.0081, 0.6089], ["O", "1a", 0.7326, 0.7796, 0.1485], ["O", "1a", 0.8017, 0.3119, 0.1995], ["O", "1a", 0.8116, 0.4777, 0.5534]], "relaxed_in": "r²SCAN", "starting_structure": "a calculated one from the Materials Project"}, "values": {"band_gap_eV": 0.94, "gap_type": "indirect", "valence_top_at": "zone-boundary point k = (0.5, −0.5, 0)", "conduction_bottom_at": "zone-boundary point k = (0, 0, 0.5)", "least_direct_gap_eV": 0.99, "least_direct_gap_at": "zone-boundary point k = (0.5, −0.5, 0)"}, "ground_state": {"method": "r²SCAN", "program": "dft", "energy_above_hull_meV_per_atom": 20, "band_gap_eV": 0.0, "magnetic_order": "ferromagnetic", "kind_of_order_is_decided_in_this_method": false}, "notes_on_the_results": {"notes": ["Both edges belong to the minority spin.", "HSE06 can hold up moments and open a false gap in a compound of a 4d or 5d metal that is really a metal, as many ruthenates and molybdates are.", "The structure was relaxed as a metal's, since r²SCAN leaves it no gap.", "The remaining notes are on the crystal's structure and ground state.", "The magnetic order is undecided, since the lowest states are too close to rank with confidence.", "The ground state leaves out spin–orbit coupling, which is strong on Ru, and can change or remove the moments, and with them the order and any gap."]}, "run_times": {"this_property": ["HSE06 single point with band energies, 2 runs (24 atoms, 60 k-points, spin-polarised): 4.0 min (bands at 7 k-points) and 4.5 min (bands at 13 k-points) on 32 vCPUs (AMD EPYC).", "PBEsol+U single point, 2 runs (24 atoms, 9 k-points, spin-polarised): 14 to 28 s each on 4 vCPUs (AMD EPYC).", "PBEsol+U search for the lowest filling of the orbitals (24 atoms, 9 k-points, spin-polarised, light settings): 6.7 min on 4 vCPUs (AMD EPYC).", "HSE06 single point with band energies (24 atoms, 60 k-points, bands at 13 k-points, spin-polarised): 19 min on 32 vCPUs (AMD EPYC).", "Together these used 15 vCPU-hours."]}}